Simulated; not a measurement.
{"formula": "K2SiO3", "space_group": "P2_1/c", "property": "relaxed structure and ground state", "method": {"name": "vdW-DF3-opt2", "program": "VASP 6.6.1", "in_general": "The crystal is relaxed with density functional theory in VASP, a plane-wave PAW code, using vdW-DF3-opt2, a nonlocal van der Waals functional, with spin. DFT starts from a learned potential's guess (PET-MAD or PET-OMat) where that lies near the starting structure, and from the starting structure too where the guess goes far. A few collinear magnetic orders are tried wherever a moment survives, and the relaxation keeps the starting symmetry unless such an order lowers it. All this is at 0 K, for perfectly ordered crystals, without zero-point energy, spin–orbit coupling or a Hubbard U. VASP gives the energies, forces and stresses, and our own optimiser moves the atoms and the cell, with the stress corrected for the finite cutoff."}, "values": {"volume_Å3_per_atom": 16.55, "density_g_per_cm3": 2.58, "formation_energy_eV_per_atom": -2.481, "band_gap_eV": 3.82, "least_direct_gap_eV": 3.82, "magnetic_order": "none"}, "structure": {"cell": {"a": 6.251, "b": 12.725, "c": 15.693, "beta": 107.38}, "sites": [["K", "4e", 0.0259, 0.1163, 0.419], ["K", "4e", 0.1124, 0.1154, 0.8592], ["K", "4e", 0.1109, 0.6986, 0.3002], ["K", "4e", 0.2707, 0.5847, 0.5284], ["K", "4e", 0.343, 0.5026, 0.7794], ["K", "4e", 0.4183, 0.6417, 0.9974], ["Si", "4e", 0.1747, 0.1158, 0.6361], ["Si", "4e", 0.2737, 0.1522, 0.1013], ["Si", "4e", 0.4735, 0.2471, 0.2872], ["O", "4e", 0.0618, 0.582, 0.8504], ["O", "4e", 0.0997, 0.0633, 0.114], ["O", "4e", 0.1307, 0.2332, 0.583], ["O", "4e", 0.2699, 0.7308, 0.6554], ["O", "4e", 0.2873, 0.0365, 0.5813], ["O", "4e", 0.3074, 0.1964, 0.3377], ["O", "4e", 0.3561, 0.14, 0.738], ["O", "4e", 0.3938, 0.1307, 0.0257], ["O", "4e", 0.4752, 0.1706, 0.1995]], "relaxed_in": "vdW-DF3-opt2", "starting_structure": "a measured one from the Crystallography Open Database", "before_relaxation": {"space_group": "P2_1/c", "cell": {"a": 6.27, "b": 12.808, "c": 15.788, "beta": 107.47}, "sites": [["K", "4e", 0.0203, 0.1136, 0.4194], ["K", "4e", 0.1092, 0.1185, 0.8619], ["K", "4e", 0.1189, 0.6938, 0.3005], ["K", "4e", 0.2738, 0.5856, 0.5283], ["K", "4e", 0.3442, 0.5062, 0.7802], ["K", "4e", 0.4253, 0.645, 0.9961], ["Si", "4e", 0.1718, 0.1206, 0.6372], ["Si", "4e", 0.2729, 0.1506, 0.1034], ["Si", "4e", 0.467, 0.245, 0.2875], ["O", "4e", 0.0604, 0.5869, 0.8501], ["O", "4e", 0.1018, 0.0627, 0.1131], ["O", "4e", 0.1327, 0.2363, 0.5846], ["O", "4e", 0.28, 0.7324, 0.655], ["O", "4e", 0.2825, 0.0426, 0.5838], ["O", "4e", 0.3049, 0.1966, 0.3375], ["O", "4e", 0.3492, 0.1441, 0.7373], ["O", "4e", 0.3991, 0.1306, 0.0325], ["O", "4e", 0.4681, 0.1689, 0.2026]]}}, "measured": ["Measured at an unlisted temperature: a = 6.270 Å, b = 12.808 Å, c = 15.788 Å and β = 107.47° (Revue de Chimie Minerale 18, 593, 1981; COD 1530995). The relaxed volume is 1.5% smaller. In the measured cell, the relaxed fractional coordinates put every atom within 0.11 Å of its measured place."], "notes_on_the_results": {"notes": ["Relaxed K₂SiO₃: space group P2_1/c, 72 atoms in the primitive cell, 16.55 Å³ per atom, 2.58 g/cm³", "Neighbours: K1 has 6 O at 2.67 to 2.87 Å. K2 has 6 O (5 at 2.69 to 2.79 and 1 at 3.17 Å). K3 has 6 O at 2.61 to 2.94 Å [2 more O at 3.47 to 3.57 Å]. K4 has 5 O at 2.55 to 2.85 Å [1 more O at 3.48 Å]. K5 has 6 O at 2.55 to 2.78 Å [1 more O at 3.45 Å]. K6 has 7 O at 2.73 to 3.48 Å and 2 K at 3.34 and 3.42 Å [1 more O at 3.61 Å]. Si1, Si2 and Si3 have 4 O at 1.60 to 1.69 Å [SiO₄ tetrahedron, angles 103 to 118°]. O1, O5 and O6 have 1 Si at 1.61 to 1.62 Å and 5 K at 2.55 to 3.17 Å. O2 has 1 Si at 1.62 Å and 5 K at 2.71 to 2.75 Å. O3 has 2 Si at 1.69 Å (133° apart) and 4 K (1 at 2.84, 1 at 2.87 and 2 at 3.48 Å). O4 has 1 Si at 1.61 Å and 5 K (4 at 2.70 to 2.88 and 1 at 3.32 Å). O7 and O9 have 2 Si at 1.69 Å (130 to 132° apart) and 2 K at 2.61 to 2.79 Å. O8 has 1 Si at 1.60 Å and 4 K at 2.55 to 3.19 Å. The shortest Si–Si distance is 3.06 Å and K–Si 3.22 Å.", "Formation energy: −2.481 eV per atom, from bcc K (space group Im-3m), Si (space group Fd-3m) and O₂ molecules.", "Magnetism: no moments survive from a start with parallel spins.", "Band gap (vdW-DF3-opt2): 3.82 eV, direct, at Γ. The valence bands are as high at the zone-boundary point k = (0, 0.5, 0.5), to within 0.01 eV. Here k is in the reciprocal axes of the conventional cell."]}, "run_times": {"this_calculation": ["The learned potential PET-MAD, first guess at the structure, which DFT may not use (72 atoms): 20 s on 4 vCPUs (AMD EPYC).", "VASP, vdW-DF3-opt2 single point, 2 runs (72 atoms): 6.5 min (4 k-points, spin-polarised, light settings) and 15 min (20 k-points) on 32 vCPUs.", "The learned potential PET-OMat, finite-difference Hessian to precondition DFT's relaxation (72 atoms): 24 s on 4 vCPUs (Intel Xeon).", "VASP, vdW-DF3-opt2 relaxation (72 atoms, 4 k-points, 6 steps): 29 min on 32 vCPUs (AMD EPYC).", "VASP, vdW-DF3-opt2 single point with band energies (72 atoms, 8 k-points, bands at 72 k-points): 73 min on 32 vCPUs (AMD EPYC).", "Together these used 66 vCPU-hours."]}}